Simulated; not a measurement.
{"formula": "La2Ni4SnSb3", "space_group": "P-4m2", "property": "plasma frequency and Fermi velocity", "method": {"name": "r²SCAN", "program": "The DFT code and BoltzTraP2 26.3.1", "known_error": "In our tests on 28 metals, its plasma frequencies missed the measured ones by 13% in the median and were mostly too high, most of all in the magnets Fe and FeSn, at 1.7 and 2.6 times the measured."}, "notes": ["BoltzTraP2 interpolated the bands from 1672 irreducible k-points. The sums over the Fermi surface are at 300 K, without spin–orbit coupling. The plasma frequency is Drude's, unscreened. All electrons are taken to have one mean free path λ, which isn't calculated. Correlations that make electrons heavier are left out."], "values": {"plasma_frequency_eV": 3.97, "rms_fermi_velocity_1e5_m_per_s": 4.78, "resistivity_times_mean_free_path_1e-16_ohm_m2": 15.7, "lowest_plasma_frequency_eV": 3.19, "highest_plasma_frequency_eV": 4.3, "resistivity_times_mean_free_path_along_best_axis_1e-16_ohm_m2": 13.4, "resistivity_times_mean_free_path_along_worst_axis_1e-16_ohm_m2": 24.0}, "structure": {"cell": {"a": 4.451, "c": 10.166}, "sites": [["La", "2g", 0, 0.5, 0.2388], ["Ni", "1a", 0, 0, 0], ["Ni", "1b", 0.5, 0.5, 0], ["Ni", "2g", 0, 0.5, 0.6252], ["Sn", "1c", 0.5, 0.5, 0.5], ["Sb", "1d", 0, 0, 0.5], ["Sb", "2g", 0, 0.5, 0.8742]], "relaxed_in": "r²SCAN", "starting_structure": "a calculated one from the Alexandria database"}, "ground_state": {"method": "r²SCAN", "program": "dft", "energy_above_hull_meV_per_atom": 6, "magnetic_order": "none"}, "notes_on_the_results": {"notes": ["The plasma frequency is 4.30 eV in the ab plane and 3.19 along c, with a root mean square of 3.97. On their own k-mesh, these sums have 0.53 states per eV and atom at the Fermi level.", "The resistivity times λ is 13.4 × 10⁻¹⁶ Ω m² in the ab plane and 24.0 along c, with a harmonic mean of 15.7."]}, "run_times": {"this_property": ["r²SCAN single point with band energies (10 atoms, 256 k-points, bands at 50 k-points): 36 s on 4 vCPUs (AMD EPYC).", "r²SCAN single point with band energies, 9 runs (10 atoms, 256 k-points): from 15 s (bands at 115 k-points) to 46 s (bands at 836 k-points) on 16 vCPUs (AMD EPYC), summing to 5.2 min.", "BoltzTraP2, band interpolation and Boltzmann transport, 5 runs (10 atoms, 6 bands): from 3 s (50 irreducible k-points) to 20 s (1,672 irreducible k-points) on 4 vCPUs (AMD EPYC), summing to 36 s.", "Together these used 88 vCPU-minutes."]}}